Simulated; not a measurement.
{"formula": "BiAl(BO3)2", "space_group": "C2", "property": "spin–orbit splittings at the band edges", "method": {"name": "r²SCAN with spin–orbit coupling", "program": "dft", "known_error": "In our tests on 11 semiconductors with no atom heavier than tellurium, r²SCAN's split-off energies were typically 5% under the measured ones (in Carrier and Wei, arXiv:cond-mat/0403409), while its gaps are usually too narrow, and its spin splittings have had only one test against measurement (Sakano et al., arXiv:1205.3005)."}, "notes": ["The bands, and so the gap, were made self-consistent with spin–orbit coupling, with no atom moved.", "Coordinates of k are in the reciprocal axes of the conventional cell.", "The remaining notes are on the crystal's structure and ground state.", "With spin–orbit coupling a gap in r²SCAN is usually too narrow, so it needn't be nearer the real one than the gap without."], "structure": {"cell": {"a": 7.521, "b": 5.416, "c": 6.883, "beta": 105.89}, "sites": [["Bi", "2a", 0, 0, 0], ["Al", "2b", 0, 0.7325, 0.5], ["B", "4c", 0.2474, 0.5785, 0.2807], ["O", "4c", 0.1011, 0.9245, 0.7102], ["O", "4c", 0.1571, 0.5525, 0.4228], ["O", "4c", 0.2059, 0.7332, 0.1169]], "relaxed_in": "r²SCAN", "starting_structure": "a calculated one, made by putting other elements into a structure from the Materials Project or the Crystallography Open Database and relaxing it with the learned potential PET-OMat"}, "values": {"r²SCAN_gap_without_the_coupling_eV": 4.64, "r²SCAN_gap_with_the_coupling_eV": 4.28, "valence_top_at": "near k = (0.96, 0, −0.5)", "conduction_bottom_at": "near k = (0, 0.08, 0.5)", "valence_spin_splitting_meV": 19, "valence_spin_splitting_coefficient_α_eV_Å": 0.28, "conduction_spin_splitting_meV": 110, "conduction_spin_splitting_coefficient_α_eV_Å": 0.57}, "ground_state": {"method": "r²SCAN", "program": "dft", "energy_above_hull_meV_per_atom": 26, "magnetic_order": "none"}, "notes_on_the_results": {"notes": ["Without the coupling, the conduction edge at the zone-boundary point k = (0, 0, 0.5) has three levels within 2.14 eV. With it, the second pair of levels there lies 1.82 eV higher than the first, and the third 2.74 eV higher. The closest fit to one threefold level has a split-off energy of 1.41 eV. That doesn't count as a value, since levels so far apart may be unrelated, and fit by chance.", "Without the coupling, the valence edge isn't a threefold level that lies clear of the other bands, so it gets no split-off energy.", "Spins at the valence edge: the band's two branches lie 19 meV apart. The edge lies 0.036 Å⁻¹ from the zone-boundary point k = (1, 0, −0.5), where time reversal makes them meet, and 6.2 meV higher than the band there. Near that point they part by 2αk, with a linear coefficient α of 0.28 eV Å along [1 0 0] and next to nothing across it. The spins keep mostly to one axis, along [2 0 −3]. Their component along it makes up 100% of their squared length, with each direction of k weighted by its splitting squared. Rashba's pattern makes up 23% of the spins' squared length, with the same weights.", "Spins at the conduction edge: the band's two branches lie 109 meV apart. The edge lies 0.097 Å⁻¹ from the zone-boundary point k = (0, 0, 0.5), where time reversal makes them meet, and 30 meV lower than the band there. Near that point they part by 2αk, with a linear coefficient α of 0.57 eV Å along [0 1 0], 0.45 roughly along [3 0 1], and 0.07 at right angles to both. The spins turn the opposite way to k as k goes round the point, in Dresselhaus's pattern. Their component along any one axis makes up at most 65% of their squared length, with each direction of k weighted by its splitting squared. But the spin–orbit field that splits the branches keeps less to one axis than the spins do, since they follow it more fully along some axes than along others. The field's share, which is the largest α² over the sum of α² along α's three principal axes, is 61%, and counts as the overall share. Rashba's pattern makes up 13% of the spins' squared length, with the same weights.", "The remaining notes are on the crystal's structure and ground state.", "Without spin–orbit coupling, a wide gap in r²SCAN of an oxide of Bi is typically within about 10% of the measured edge of absorption."]}, "run_times": {"this_property": ["r²SCAN+SOC single point with band energies (10 atoms, 75 k-points, with a search for the band edges over many further k-points): 15 s on 16 vCPUs (AMD EPYC)."]}}